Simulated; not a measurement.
{"formula": "NaAt·2H2O", "space_group": "P-1", "property": "spin–orbit splittings at the band edges", "method": {"name": "r²SCAN with spin–orbit coupling", "program": "dft", "known_error": "In our tests on 11 semiconductors with no atom heavier than tellurium, r²SCAN's split-off energies were typically 5% under the measured ones (in Carrier and Wei, arXiv:cond-mat/0403409), while its gaps are usually too narrow, and its spin splittings have had only one test against measurement (Sakano et al., arXiv:1205.3005)."}, "notes": ["The bands, and so the gap, were made self-consistent with spin–orbit coupling, with no atom moved.", "The crystal has an inversion, which with time reversal keeps every level twofold, so no band's spins are split.", "The remaining notes are on the crystal's structure and ground state.", "Nearly all the compounds of At from which the hull is built are copies of like elements' compounds, so a missing competing phase is likelier than usual.", "Spin–orbit coupling, left out unless a result names it, is strong in At. In our r²SCAN tests it raised four astatides' formation energies by 0.2 eV per At atom, lowered KAtF₄'s by as much, and narrowed the astatides' gaps by up to 0.9 eV.", "The gap in r²SCAN+rVV10 is typically 20 to 30% too narrow, by our tests.", "With spin–orbit coupling a gap in r²SCAN+rVV10 is usually too narrow, so it needn't be nearer the real one than the gap without."], "structure": {"cell": {"a": 5.896, "b": 7.218, "c": 7.253, "alpha": 109.75, "beta": 98.62, "gamma": 114.21}, "sites": [["Na", "2i", 0.1834, 0.3642, 0.0162], ["O", "2i", 0.2136, 0.7147, 0.2092], ["O", "2i", 0.3828, 0.5139, 0.7954], ["H", "2i", 0.2016, 0.7527, 0.3484], ["H", "2i", 0.2925, 0.3934, 0.6539], ["H", "2i", 0.3792, 0.8409, 0.2274], ["H", "2i", 0.3455, 0.6314, 0.7875], ["At", "2i", 0.1276, 0.8741, 0.7198]], "relaxed_in": "r²SCAN+rVV10", "starting_structure": "a guess, made by putting other elements into another crystal's structure, with its cell estimated from like compounds, by learned potentials and a fit to DFT's volumes"}, "values": {"r²SCAN_gap_without_the_coupling_eV": 3.55, "r²SCAN_gap_with_the_coupling_eV": 2.88, "valence_top_at": "Γ", "conduction_bottom_at": "Γ", "valence_spin_splitting_meV": 0, "valence_spin_splitting_coefficient_α_eV_Å": 0, "conduction_spin_splitting_meV": 0, "conduction_spin_splitting_coefficient_α_eV_Å": 0}, "ground_state": {"method": "r²SCAN+rVV10", "program": "dft", "energy_above_hull_meV_per_atom": 0, "magnetic_order": "none"}, "notes_on_the_results": {"notes": ["Without the coupling, neither edge is a threefold level that lies clear of the other bands, so no split-off energy is given."]}, "run_times": {"this_property": ["r²SCAN single point (16 atoms, 48 k-points): 10 s on 4 vCPUs (AMD EPYC).", "r²SCAN single point (16 atoms, 175 k-points): 10 s on 16 vCPUs (AMD EPYC).", "r²SCAN single point with band energies (16 atoms, 48 k-points, bands at 155 k-points): 15 s on 16 vCPUs (AMD EPYC).", "r²SCAN single point with band energies (16 atoms, 48 k-points, bands at 22 k-points): 13 s on 4 vCPUs (AMD EPYC).", "r²SCAN+SOC single point with band energies (16 atoms, 48 k-points, with a search for the band edges over many further k-points): 3.5 min on 16 vCPUs (AMD EPYC).", "Together these used 65 vCPU-minutes."]}}